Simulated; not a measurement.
{"material": "amorphous Y₀.₈Al₀.₂O₁.₅ on GaAs", "family": "amorphous insulators on silicon, germanium and other cubic channels", "design": {"channel": "GaAs", "host": "Y", "guest": "Al", "share": 0.2, "nitrogen": 0}, "what": "one periodic stack of amorphous Y₀.₈Al₀.₂O₁.₅ and GaAs(001), with two interfaces", "formula": "Al10Ga48Y40As40O87", "method": "A stack is periodic, with two abrupt interfaces on GaAs(001), and has no native oxide, interlayer, hydrogen or fixed charge. Both of the channel's faces end in Ga. The insulator has just enough extra anions to take the electrons of the faces' cut bonds. The insulator was melted and quenched between the faces by the learned potential PET-MAD, with every mass set to 25 u, under restraints that keep the channel whole, its back bonds free of anions, the anions apart and the film unpolarised. Then r²SCAN relaxed it for up to about eight steps at one k-point, with the channel's inner planes held, and lined up the two sides by the potentials at their atoms. The insulator's edges are medians over 6 cells of the glass alone, which PET-MAD quenched and r²SCAN relaxed. They are from PBE0 with 1/ε∞ of exact exchange, in one snapshot of PET-MAD's zero-point and 300 K vibrations. The channel's edges are HSE06's at r²SCAN's lattice, with the valence edge raised as spin–orbit coupling raises r²SCAN's. The code is our DFT code, but for the channel's lattice and spin–orbit shift and the glass's ε∞, which are VASP's.", "check_against_measurements": {"summary": "This method failed its check, against internal photoemission from one group on 12 channels and photoemission from seven groups on silicon. Between channels, a change in the insulator's conduction edge over the channel's valence edge was 0.68 eV off (root mean square), where 0.5 was allowed and predicting no change gives 0.70. A change of insulator was 0.69 eV off for electrons, against 0.64, and 0.87 for holes, against 0.92. Without silica, both were about twice as far off as predicting no change. Against internal photoemission, the conduction edges of insulators other than silica lay 0.5 eV too low on silicon, on average, and 0.5 eV too high on germanium. Barriers for holes were 0.7 eV too high on average, and Al₂O₃'s and HfO₂'s on silicon 0.9 to 2.3 eV too high. Nine of the alloy channels weren't compared, SiGe among them. The channel's gap, which the barrier for electrons subtracts, is unchecked, as are the density, the permittivity and the bonds.", "properties": {}}, "caveats": ["The potential feels no long-range field, and it sets where the ions near the interface end up, and so the interface's dipole. Melting eight pairs again in r²SCAN moved their mean barriers by up to 0.7 eV, and the standard errors leave that out.", "A stack has a gap if r²SCAN gives it over 0.3 eV at its one k-point. The others are averaged in, and the mean is unsound if they are the majority.", "By our own rule, a cell is partly crystallised if its cations' strongest Bragg peak is over half a perfect crystal's. Glassy ones have 0.15 to 0.4 of it, and some lie between.", "The hybrid's gaps of these glasses can miss those of real films by about 2 eV either way. Silica's is 9.9 eV against a measured 8.9 (Afanas'ev and Stesmans, 2000)."], "this_stack": {"electron_barrier_ev": 2.136, "hole_barrier_ev": 2.726, "r2scan_gap_at_one_k_point_ev": 1.847}, "mean_of_all_stacks": {"electron_barrier_ev": 2.0, "hole_barrier_ev": 2.864, "percent_with_a_gap": 100.0}, "partly_crystallised": false, "strongest_bragg_peak_of_the_cations": 0.183, "mean_atom_of_the_channel_faces": {"bonds_to_insulator_anions": 2.0, "bonds_to_insulator_cations": 0.0, "bonds_along_the_face": 0.0, "share_with_under_four_bonds": 0.125}, "largest_force_left_ev_angstrom": 0.283, "quench_ps": 13.8, "structure_from_learned_potential": {"lattice_angstrom": [[11.336, 0.0, 0.0], [0.0, 11.336, 0.0], [0.0, 0.0, 32.259]], "sites_fractional": [["Ga", 0.0285, 0.9934, 0.4451], ["Ga", 0.222, 0.233, 0.4409], ["Ga", 0.0297, 0.5321, 0.4492], ["Ga", 0.309, 0.7623, 0.4524], ["Ga", 0.505, 0.9985, 0.4345], ["Ga", 0.7352, 0.2068, 0.429], ["Ga", 0.5448, 0.5146, 0.4389], ["Ga", 0.7254, 0.7569, 0.4434], ["As", 0.1141, 0.3777, 0.3977], ["As", 0.3714, 0.1313, 0.3981], ["As", 0.1506, 0.865, 0.4035], ["As", 0.3902, 0.623, 0.3989], ["As", 0.6385, 0.3707, 0.3939], ["As", 0.8865, 0.1, 0.3928], ["As", 0.6254, 0.8745, 0.3907], ["As", 0.8812, 0.6381, 0.4044], ["Ga", 0.9987, 0.2489, 0.3517], ["Ga", 0.2507, 0.9999, 0.3537], ["Ga", 0.0072, 0.7532, 0.3559], ["Ga", 0.25, 0.4996, 0.3543], ["Ga", 0.4985, 0.253, 0.3519], ["Ga", 0.7514, 0.997, 0.3485], ["Ga", 0.4989, 0.7476, 0.3503], ["Ga", 0.762, 0.5076, 0.3533], ["As", 0.125, 0.125, 0.3075], ["As", 0.375, 0.375, 0.3075], ["As", 0.125, 0.625, 0.3075], ["As", 0.375, 0.875, 0.3075], ["As", 0.625, 0.125, 0.3075], ["As", 0.875, 0.375, 0.3075], ["As", 0.625, 0.625, 0.3075], ["As", 0.875, 0.875, 0.3075], ["Ga", 0.0, 0.0, 0.2636], ["Ga", 0.25, 0.25, 0.2636], ["Ga", 0.0, 0.5, 0.2636], ["Ga", 0.25, 0.75, 0.2636], ["Ga", 0.5, 0.0, 0.2636], ["Ga", 0.75, 0.25, 0.2636], ["Ga", 0.5, 0.5, 0.2636], ["Ga", 0.75, 0.75, 0.2636], ["As", 0.125, 0.375, 0.2196], ["As", 0.375, 0.125, 0.2196], ["As", 0.125, 0.875, 0.2196], ["As", 0.375, 0.625, 0.2196], ["As", 0.625, 0.375, 0.2196], ["As", 0.875, 0.125, 0.2196], ["As", 0.625, 0.875, 0.2196], ["As", 0.875, 0.625, 0.2196], ["Ga", 0.0, 0.25, 0.1757], ["Ga", 0.25, 0.0, 0.1757], ["Ga", 0.0, 0.75, 0.1757], ["Ga", 0.25, 0.5, 0.1757], ["Ga", 0.5, 0.25, 0.1757], ["Ga", 0.75, 0.0, 0.1757], ["Ga", 0.5, 0.75, 0.1757], ["Ga", 0.75, 0.5, 0.1757], ["As", 0.125, 0.125, 0.1318], ["As", 0.375, 0.375, 0.1318], ["As", 0.125, 0.625, 0.1318], ["As", 0.375, 0.875, 0.1318], ["As", 0.625, 0.125, 0.1318], ["As", 0.875, 0.375, 0.1318], ["As", 0.625, 0.625, 0.1318], ["As", 0.875, 0.875, 0.1318], ["Ga", 0.9905, 0.0067, 0.0866], ["Ga", 0.2479, 0.2552, 0.0851], ["Ga", 0.9949, 0.5048, 0.0863], ["Ga", 0.2543, 0.7489, 0.0881], ["Ga", 0.4949, 0.0023, 0.0886], ["Ga", 0.7517, 0.2557, 0.0842], ["Ga", 0.5029, 0.4948, 0.086], ["Ga", 0.7607, 0.7465, 0.0869], ["As", 0.1174, 0.3804, 0.0403], ["As", 0.3765, 0.1279, 0.0419], ["As", 0.1253, 0.8801, 0.0487], ["As", 0.3809, 0.6237, 0.0439], ["As", 0.62, 0.3711, 0.0364], ["As", 0.8644, 0.1279, 0.0385], ["As", 0.6359, 0.8894, 0.0495], ["As", 0.8725, 0.6197, 0.0402], ["Ga", 0.999, 0.244, 0.9941], ["Ga", 0.2192, 0.0257, 0.005], ["Ga", 0.0322, 0.7341, 0.0053], ["Ga", 0.2358, 0.5196, 0.9988], ["Ga", 0.5404, 0.1924, 0.9941], ["Ga", 0.6983, 0.0329, 0.993], ["Ga", 0.5267, 0.7535, 0.0097], ["Ga", 0.6719, 0.5138, 0.9809], ["O", 0.8672, 0.4118, 0.7099], ["O", 0.7094, 0.8503, 0.491], ["O", 0.9449, 0.2966, 0.9409], ["O", 0.5857, 0.1334, 0.8523], ["Y", 0.776, 0.5904, 0.8487], ["Al", 0.9096, 0.4488, 0.9263], ["Al", 0.4281, 0.3872, 0.9345], ["Y", 0.2505, 0.1309, 0.6726], ["O", 0.2018, 0.183, 0.8896], ["O", 0.22, 0.9522, 0.5685], ["O", 0.7179, 0.6985, 0.7396], ["Y", 0.4404, 0.0276, 0.7644], ["Y", 0.3508, 0.4427, 0.6235], ["O", 0.6774, 0.3784, 0.5376], ["O", 0.2552, 0.4513, 0.7737], ["O", 0.456, 0.8549, 0.5728], ["Y", 0.1695, 0.1688, 0.7931], ["Y", 0.4163, 0.4961, 0.825], ["O", 0.0953, 0.2834, 0.5544], ["O", 0.4665, 0.8151, 0.9626], ["O", 0.1021, 0.1224, 0.981], ["O", 0.1124, 0.6641, 0.5565], ["O", 0.1087, 0.9891, 0.7971], ["O", 0.8817, 0.4658, 0.5876], ["O", 0.0274, 0.28, 0.8261], ["Y", 0.9245, 0.2117, 0.685], ["O", 0.1987, 0.5473, 0.8583], ["O", 0.6008, 0.9757, 0.7226], ["O", 0.7675, 0.9125, 0.8118], ["O", 0.3796, 0.3712, 0.8817], ["Al", 0.6537, 0.1226, 0.7179], ["O", 0.4727, 0.4265, 0.4792], ["O", 0.3207, 0.3424, 0.683], ["O", 0.1778, 0.9559, 0.6945], ["O", 0.1869, 0.7617, 0.6468], ["O", 0.9663, 0.662, 0.648], ["Y", 0.9534, 0.8828, 0.8396], ["O", 0.1015, 0.133, 0.4617], ["O", 0.1195, 0.8772, 0.8798], ["Y", 0.7499, 0.547, 0.5279], ["O", 0.4737, 0.8714, 0.8114], ["O", 0.9131, 0.145, 0.5448], ["Al", 0.616, 0.2361, 0.8123], ["O", 0.2598, 0.1927, 0.6001], ["O", 0.5707, 0.5694, 0.8565], ["O", 0.1025, 0.6068, 0.7163], ["O", 0.5111, 0.7141, 0.6852], ["Y", 0.276, 0.7589, 0.5734], ["O", 0.1687, 0.6029, 0.4616], ["O", 0.015, 0.7558, 0.7925], ["O", 0.5393, 0.4539, 0.6271], ["O", 0.8094, 0.2267, 0.4787], ["O", 0.846, 0.6862, 0.5672], ["Y", 0.0772, 0.0906, 0.5811], ["O", 0.6632, 0.7701, 0.8893], ["O", 0.3309, 0.0815, 0.8211], ["O", 0.7664, 0.2719, 0.8132], ["Y", 0.0308, 0.8909, 0.6563], ["O", 0.2479, 0.9573, 0.9541], ["O", 0.424, 0.9697, 0.8928], ["O", 0.6562, 0.1283, 0.5485], ["O", 0.6417, 0.6763, 0.9776], ["O", 0.6066, 0.6399, 0.5547], ["Y", 0.8818, 0.2333, 0.8674], ["O", 0.3489, 0.6996, 0.5065], ["Y", 0.5174, 0.666, 0.9134], ["O", 0.4774, 0.636, 0.7709], ["Y", 0.3604, 0.8376, 0.6733], ["Y", 0.7769, 0.0402, 0.5057], ["Al", 0.4024, 0.7644, 0.7789], ["O", 0.6158, 0.1086, 0.4586], ["Al", 0.5757, 0.6328, 0.7271], ["O", 0.5813, 0.1654, 0.7652], ["O", 0.8037, 0.539, 0.949], ["O", 0.161, 0.6538, 0.9808], ["Y", 0.3041, 0.5056, 0.4961], ["Y", 0.6877, 0.4025, 0.6684], ["O", 0.3178, 0.1605, 0.7395], ["Y", 0.8879, 0.6203, 0.7198], ["Y", 0.5618, 0.6421, 0.6208], ["O", 0.278, 0.4308, 0.5593], ["O", 0.3513, 0.861, 0.7398], ["O", 0.3254, 0.7545, 0.9002], ["O", 0.1513, 0.4911, 0.6401], ["Y", 0.2838, 0.8964, 0.8456], ["O", 0.393, 0.1974, 0.5349], ["O", 0.9686, 0.467, 0.4987], ["O", 0.2264, 0.3179, 0.4899], ["Y", 0.1776, 0.3856, 0.8956], ["Y", 0.1188, 0.5931, 0.8004], ["O", 0.6446, 0.6232, 0.4667], ["O", 0.5072, 0.3462, 0.8031], ["Y", 0.1728, 0.4169, 0.7153], ["Al", 0.2582, 0.275, 0.5477], ["Y", 0.9791, 0.8008, 0.543], ["O", 0.051, 0.1074, 0.6484], ["O", 0.5368, 0.4901, 0.9456], ["Y", 0.5559, 0.2566, 0.508], ["O", 0.9393, 0.8371, 0.7138], ["Al", 0.8571, 0.6049, 0.6142], ["Al", 0.1141, 0.6301, 0.6604], ["O", 0.7478, 0.9471, 0.9499], ["O", 0.4281, 0.8837, 0.4656], ["Y", 0.9952, 0.2681, 0.4961], ["O", 0.9892, 0.7943, 0.9546], ["O", 0.0495, 0.5087, 0.9232], ["O", 0.9171, 0.5336, 0.7882], ["O", 0.8474, 0.4302, 0.8763], ["Y", 0.8009, 0.7667, 0.9396], ["O", 0.7982, 0.2591, 0.6398], ["O", 0.4669, 0.2402, 0.9454], ["O", 0.9362, 0.0535, 0.8782], ["O", 0.9528, 0.9346, 0.4909], ["Y", 0.766, 0.8926, 0.7446], ["Y", 0.0711, 0.4788, 0.5713], ["Y", 0.0929, 0.0429, 0.9174], ["O", 0.3841, 0.0132, 0.6481], ["Y", 0.3893, 0.0414, 0.5806], ["Y", 0.7829, 0.2608, 0.5751], ["O", 0.9781, 0.9201, 0.5922], ["Y", 0.1173, 0.6911, 0.9123], ["O", 0.2596, 0.744, 0.8004], ["O", 0.8076, 0.1014, 0.7211], ["Y", 0.4654, 0.323, 0.7334], ["Y", 0.9058, 0.35, 0.7752], ["Y", 0.4021, 0.1633, 0.8803], ["O", 0.0641, 0.2648, 0.7356], ["Y", 0.535, 0.7794, 0.5177], ["Al", 0.3628, 0.8787, 0.9322], ["O", 0.5909, 0.2397, 0.6905], ["O", 0.2893, 0.4367, 0.9532], ["O", 0.3689, 0.6347, 0.6141], ["O", 0.5814, 0.478, 0.7195], ["O", 0.7411, 0.5918, 0.6494], ["Y", 0.6168, 0.9331, 0.856], ["O", 0.9021, 0.7158, 0.877], ["Y", 0.1307, 0.8541, 0.7515]]}, "structure_after_r2scan": {"lattice_angstrom": [[11.336, 0.0, 0.0], [0.0, 11.336, 0.0], [0.0, 0.0, 32.259]], "sites_fractional": [["Ga", 0.0238, 0.9923, 0.4438], ["Ga", 0.2194, 0.2308, 0.4398], ["Ga", 0.032, 0.533, 0.4464], ["Ga", 0.2948, 0.7544, 0.4484], ["Ga", 0.4992, 0.9971, 0.4314], ["Ga", 0.7292, 0.2119, 0.4279], ["Ga", 0.5359, 0.5138, 0.4351], ["Ga", 0.7242, 0.7548, 0.4419], ["As", 0.1141, 0.3766, 0.3965], ["As", 0.3686, 0.1326, 0.3966], ["As", 0.1461, 0.866, 0.4016], ["As", 0.386, 0.6234, 0.3959], ["As", 0.6356, 0.3725, 0.3917], ["As", 0.8824, 0.1026, 0.3933], ["As", 0.6255, 0.8734, 0.3899], ["As", 0.8807, 0.638, 0.4036], ["Ga", 0.9969, 0.2479, 0.3516], ["Ga", 0.2492, 0.9993, 0.3529], ["Ga", 0.0061, 0.7541, 0.355], ["Ga", 0.2492, 0.4987, 0.3532], ["Ga", 0.4975, 0.2522, 0.351], ["Ga", 0.7511, 0.9969, 0.3484], ["Ga", 0.4988, 0.7477, 0.3495], ["Ga", 0.7624, 0.5083, 0.3527], ["As", 0.125, 0.125, 0.3075], ["As", 0.375, 0.375, 0.3075], ["As", 0.125, 0.625, 0.3075], ["As", 0.375, 0.875, 0.3075], ["As", 0.625, 0.125, 0.3075], ["As", 0.875, 0.375, 0.3075], ["As", 0.625, 0.625, 0.3075], ["As", 0.875, 0.875, 0.3075], ["Ga", 0.0, 0.0, 0.2636], ["Ga", 0.25, 0.25, 0.2636], ["Ga", 0.0, 0.5, 0.2636], ["Ga", 0.25, 0.75, 0.2636], ["Ga", 0.5, 0.0, 0.2636], ["Ga", 0.75, 0.25, 0.2636], ["Ga", 0.5, 0.5, 0.2636], ["Ga", 0.75, 0.75, 0.2636], ["As", 0.125, 0.375, 0.2196], ["As", 0.375, 0.125, 0.2196], ["As", 0.125, 0.875, 0.2196], ["As", 0.375, 0.625, 0.2196], ["As", 0.625, 0.375, 0.2196], ["As", 0.875, 0.125, 0.2196], ["As", 0.625, 0.875, 0.2196], ["As", 0.875, 0.625, 0.2196], ["Ga", 0.0, 0.25, 0.1757], ["Ga", 0.25, 0.0, 0.1757], ["Ga", 0.0, 0.75, 0.1757], ["Ga", 0.25, 0.5, 0.1757], ["Ga", 0.5, 0.25, 0.1757], ["Ga", 0.75, 0.0, 0.1757], ["Ga", 0.5, 0.75, 0.1757], ["Ga", 0.75, 0.5, 0.1757], ["As", 0.125, 0.125, 0.1318], ["As", 0.375, 0.375, 0.1318], ["As", 0.125, 0.625, 0.1318], ["As", 0.375, 0.875, 0.1318], ["As", 0.625, 0.125, 0.1318], ["As", 0.875, 0.375, 0.1318], ["As", 0.625, 0.625, 0.1318], ["As", 0.875, 0.875, 0.1318], ["Ga", 0.9964, 0.0019, 0.0885], ["Ga", 0.2453, 0.2538, 0.0866], ["Ga", 0.995, 0.5034, 0.086], ["Ga", 0.2522, 0.7487, 0.0873], ["Ga", 0.4964, 0.0022, 0.0894], ["Ga", 0.7472, 0.2543, 0.0864], ["Ga", 0.4995, 0.5001, 0.0868], ["Ga", 0.7611, 0.7412, 0.0874], ["As", 0.1194, 0.3758, 0.0409], ["As", 0.3595, 0.1112, 0.0431], ["As", 0.115, 0.8695, 0.0468], ["As", 0.38, 0.6252, 0.0427], ["As", 0.6202, 0.3782, 0.0367], ["As", 0.8736, 0.1321, 0.0431], ["As", 0.6277, 0.878, 0.0496], ["As", 0.8654, 0.6108, 0.0394], ["Ga", 0.0042, 0.24, 0.9948], ["Ga", 0.2049, 0.0093, 0.0009], ["Ga", 0.0215, 0.7209, 0.0018], ["Ga", 0.2351, 0.5169, 0.9995], ["Ga", 0.4816, 0.2408, 0.0043], ["Ga", 0.7635, 0.9836, 0.0063], ["Ga", 0.518, 0.7542, 0.004], ["Ga", 0.6571, 0.5093, 0.9752], ["O", 0.8453, 0.4126, 0.7008], ["O", 0.7106, 0.8439, 0.491], ["O", 0.9442, 0.2918, 0.9449], ["O", 0.5507, 0.1252, 0.8473], ["Y", 0.7654, 0.5422, 0.8417], ["Al", 0.9022, 0.4334, 0.9251], ["Al", 0.4149, 0.3824, 0.9311], ["Y", 0.2184, 0.1362, 0.6688], ["O", 0.1682, 0.1752, 0.8888], ["O", 0.2103, 0.9531, 0.561], ["O", 0.6918, 0.6774, 0.7398], ["Y", 0.417, 0.0163, 0.7556], ["Y", 0.3202, 0.4571, 0.623], ["O", 0.6574, 0.3781, 0.5368], ["O", 0.2295, 0.4507, 0.7705], ["O", 0.4451, 0.8631, 0.5677], ["Y", 0.1271, 0.1193, 0.7702], ["Y", 0.388, 0.4909, 0.823], ["O", 0.0825, 0.284, 0.551], ["O", 0.4501, 0.8183, 0.959], ["O", 0.0913, 0.11, 0.979], ["O", 0.0978, 0.6723, 0.5534], ["O", 0.0844, 0.9452, 0.7958], ["O", 0.8788, 0.4449, 0.589], ["O", 0.983, 0.2185, 0.8047], ["Y", 0.904, 0.2316, 0.6718], ["O", 0.1841, 0.5302, 0.8562], ["O", 0.5964, 0.9783, 0.7167], ["O", 0.7417, 0.9072, 0.8076], ["O", 0.3601, 0.3577, 0.8803], ["Al", 0.6367, 0.1295, 0.7151], ["O", 0.4674, 0.4259, 0.4764], ["O", 0.2949, 0.3443, 0.6789], ["O", 0.1128, 0.996, 0.7081], ["O", 0.1463, 0.7775, 0.662], ["O", 0.9348, 0.6527, 0.6472], ["Y", 0.9265, 0.8598, 0.8345], ["O", 0.1003, 0.1302, 0.4605], ["O", 0.093, 0.8547, 0.8769], ["Y", 0.7166, 0.5486, 0.5234], ["O", 0.4419, 0.8629, 0.8033], ["O", 0.9059, 0.1393, 0.5388], ["Al", 0.5828, 0.231, 0.8091], ["O", 0.2402, 0.1906, 0.5973], ["O", 0.5569, 0.5608, 0.8529], ["O", 0.0728, 0.6047, 0.7169], ["O", 0.4972, 0.704, 0.6833], ["Y", 0.2652, 0.7674, 0.563], ["O", 0.171, 0.6075, 0.458], ["O", 0.9726, 0.7272, 0.7844], ["O", 0.5054, 0.4605, 0.6234], ["O", 0.8001, 0.2383, 0.4777], ["O", 0.8321, 0.6616, 0.5633], ["Y", 0.0643, 0.0823, 0.5741], ["O", 0.6307, 0.7954, 0.8916], ["O", 0.2922, 0.07, 0.8105], ["O", 0.7301, 0.2775, 0.8112], ["Y", 0.9971, 0.9111, 0.6574], ["O", 0.2234, 0.937, 0.9502], ["O", 0.3847, 0.9672, 0.8852], ["O", 0.6502, 0.1256, 0.5431], ["O", 0.6316, 0.6726, 0.9728], ["O", 0.5774, 0.6415, 0.5503], ["Y", 0.866, 0.2086, 0.8561], ["O", 0.3421, 0.6998, 0.503], ["Y", 0.5041, 0.6645, 0.9086], ["O", 0.4468, 0.6242, 0.7672], ["Y", 0.3426, 0.8145, 0.6663], ["Y", 0.771, 0.0403, 0.5011], ["Al", 0.3692, 0.7527, 0.7726], ["O", 0.6113, 0.1083, 0.4555], ["Al", 0.5507, 0.6171, 0.7256], ["O", 0.5546, 0.1599, 0.7616], ["O", 0.7857, 0.5245, 0.9413], ["O", 0.1591, 0.6488, 0.981], ["Y", 0.3009, 0.5021, 0.4941], ["Y", 0.6522, 0.3941, 0.6623], ["O", 0.3024, 0.153, 0.7312], ["Y", 0.867, 0.6041, 0.7229], ["Y", 0.5433, 0.6439, 0.617], ["O", 0.262, 0.4352, 0.5579], ["O", 0.3203, 0.8473, 0.7323], ["O", 0.3153, 0.7414, 0.8962], ["O", 0.1322, 0.5052, 0.6397], ["Y", 0.2459, 0.8876, 0.8375], ["O", 0.3823, 0.2002, 0.5349], ["O", 0.977, 0.4674, 0.4965], ["O", 0.2222, 0.3182, 0.4883], ["Y", 0.162, 0.3756, 0.8991], ["Y", 0.0921, 0.5731, 0.7992], ["O", 0.6342, 0.6245, 0.463], ["O", 0.469, 0.3353, 0.8006], ["Y", 0.1487, 0.4193, 0.7116], ["Al", 0.2456, 0.2767, 0.5469], ["Y", 0.9536, 0.7945, 0.5411], ["O", 0.0263, 0.1084, 0.6397], ["O", 0.5228, 0.4862, 0.9418], ["Y", 0.5437, 0.2519, 0.5057], ["O", 0.9014, 0.835, 0.71], ["Al", 0.8392, 0.5849, 0.612], ["Al", 0.0806, 0.6369, 0.6617], ["O", 0.7897, 0.9276, 0.9575], ["O", 0.4195, 0.8818, 0.4612], ["Y", 0.991, 0.2687, 0.4919], ["O", 0.9778, 0.766, 0.9495], ["O", 0.0371, 0.5047, 0.923], ["O", 0.8908, 0.4983, 0.7847], ["O", 0.8596, 0.3983, 0.8738], ["Y", 0.7901, 0.7472, 0.932], ["O", 0.7572, 0.2498, 0.6323], ["O", 0.4518, 0.2426, 0.95], ["O", 0.9115, 0.0325, 0.8746], ["O", 0.9483, 0.9302, 0.4888], ["Y", 0.734, 0.8664, 0.7424], ["Y", 0.0541, 0.4838, 0.565], ["Y", 0.0639, 0.0247, 0.9154], ["O", 0.3374, 0.9973, 0.6457], ["Y", 0.3728, 0.0437, 0.5799], ["Y", 0.7763, 0.2611, 0.5685], ["O", 0.9647, 0.9134, 0.5901], ["Y", 0.1213, 0.6783, 0.912], ["O", 0.2286, 0.7271, 0.795], ["O", 0.7894, 0.1588, 0.7199], ["Y", 0.4344, 0.3138, 0.7302], ["Y", 0.8647, 0.3135, 0.7626], ["Y", 0.36, 0.1547, 0.868], ["O", 0.0484, 0.2597, 0.7201], ["Y", 0.5248, 0.7893, 0.5131], ["Al", 0.3443, 0.8723, 0.9264], ["O", 0.5568, 0.2325, 0.6861], ["O", 0.2794, 0.4353, 0.952], ["O", 0.3402, 0.6625, 0.6157], ["O", 0.5571, 0.4651, 0.7164], ["O", 0.7106, 0.5768, 0.6404], ["Y", 0.5835, 0.9276, 0.848], ["O", 0.8586, 0.6917, 0.868], ["Y", 0.0978, 0.8224, 0.7433]]}, "definitions": "The barrier for holes is the channel's valence edge less the insulator's, and that for electrons is the insulator's conduction edge less the channel's. By our own rule, the glass's valence edge passes over one filled level for every 20 anions, which in oxides usually puts it 0.2 to 0.7 eV under the highest, and with nitrogen can put it further. Its conduction edge passes over up to as many empty levels that are spread over fewer than ten atoms.", "run_times": ["r²SCAN and HSE06 on the channel's crystal in our DFT code (8 atoms): 46 s on 16 vCPUs (Intel Xeon).", "melt, quench and vibrations of the glass with PET-MAD, 6 runs (100 atoms): 1,628 to 1,835 s each on 4 vCPUs (AMD EPYC, Intel Xeon).", "r²SCAN relaxation of the glass in our DFT code, 6 runs (100 atoms): 88 to 340 s each on 16 vCPUs (AMD EPYC, Intel Xeon).", "levels of the glass in our DFT code, once with HSE06 and twice with dielectric-dependent PBE0, 6 runs (100 atoms): 212 to 380 s each on 16 vCPUs (AMD EPYC, Intel Xeon).", "melt and quench of the insulator on the channel with PET-MAD, 10 runs (225 atoms): 539 to 1,290 s each on 16 vCPUs (AMD EPYC, Intel Xeon).", "r²SCAN relaxation of the stack in our DFT code, 10 runs (225 atoms): 206 to 502 s each on 16 vCPUs (AMD EPYC, Intel Xeon)."]}